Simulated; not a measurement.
{"series": "on bare Pt(111): first HL dissociates at a bond to H; and in this step the two parts join again and leave", "what_changes": "the ligand L", "about": "These values are gathered from the members' own records, and the series may have further members that aren't given here. A pair of members is compared in the methods that have both. The methods disagree on it if two put it in opposite orders, each by more than any stated margin, and it's otherwise too close to tell if one is within that margin. Signs are counted likewise. A percentage is null where the mean size is within the margin. Agreement between methods doesn't show that they're right.", "quantities": [{"quantity": "the barrier from the lowest earlier minimum on the surface to the saddle, in eV", "methods_and_checks": ["Plane-wave PAW DFT on slabs in the DFT code, with no zero-point terms. A learned potential proposed the structures, r²SCAN+rVV10 converged them, and any other method is a single point on those. Too few measurements were found to check this sort of step. Against the barrier to H₂'s desorption from Cu(111), derived from experiments, r²SCAN+rVV10 was 0.10 eV too high (11% of its size). On the same structures the error was 0.01 eV (1%) in rev-vdW-DF2, 0.01 eV (1%) in RPBE. RPBE has no dispersion term, so can put a state that dispersion binds, as it does a large adsorbed molecule, far too high. The methods' agreement is therefore also counted without it."], "members": [{"member": "Br", "note": "Only a part of the step has a saddle."}, {"member": "Cl", "note": "Its own record lists a doubt.", "r²SCAN+rVV10": 0.94, "rev-vdW-DF2": 0.68, "RPBE": 0.43}, {"member": "Cp", "note": "Its own record lists a doubt.", "r²SCAN+rVV10": 0.96, "rev-vdW-DF2": 0.84, "RPBE": 0.8}, {"member": "Et", "note": "Its own record lists a doubt.", "r²SCAN+rVV10": 0.86, "rev-vdW-DF2": 0.79, "RPBE": 0.77}, {"member": "F", "note": "Its own record lists a doubt.", "r²SCAN+rVV10": 0.36, "rev-vdW-DF2": 0.25, "RPBE": 0.28}, {"member": "Me", "note": "Its own record lists a doubt.", "r²SCAN+rVV10": 0.85, "rev-vdW-DF2": 0.78, "RPBE": 0.78}, {"member": "NMe₂", "note": "Its own record lists a doubt.", "r²SCAN+rVV10": 0.62, "rev-vdW-DF2": 0.49, "RPBE": 0.33}, {"member": "OMe", "note": "Its own record lists a doubt.", "r²SCAN+rVV10": 0.31, "rev-vdW-DF2": 0.22, "RPBE": 0.23}], "agreement": {"margin": 0.03, "all methods but RPBE": {"on_each_member's_sign": {"agree": 7, "disagree": 0}, "on_each_pair's_order": {"agree": 16, "disagree": 2, "too_close_to_tell": 3}}, "all methods": {"on_each_member's_sign": {"agree": 7, "disagree": 0}, "on_each_pair's_order": {"agree": 14, "disagree": 2, "too_close_to_tell": 5}}, "rev-vdW-DF2 against r²SCAN+rVV10": {"on_each_member's_sign": {"agree": 7, "disagree": 0}, "on_each_pair's_order": {"agree": 16, "disagree": 2, "too_close_to_tell": 3}, "mean_difference": -0.121, "mean_absolute_difference_as_percent_of_the_mean_size": 17.3, "mean_absolute_difference_in_changes_between_members_as_percent_of_their_mean_size": 21.5}, "RPBE against r²SCAN+rVV10": {"on_each_member's_sign": {"agree": 7, "disagree": 0}, "on_each_pair's_order": {"agree": 15, "disagree": 2, "too_close_to_tell": 4}, "mean_difference": -0.183, "mean_absolute_difference_as_percent_of_the_mean_size": 26.1, "mean_absolute_difference_in_changes_between_members_as_percent_of_their_mean_size": 54.3}}}, {"quantity": "the largest rise on the whole way from the reactants to the products, any desorption included, in eV", "methods_and_checks": ["Plane-wave PAW DFT on slabs in the DFT code, with no zero-point terms. A learned potential proposed the structures, r²SCAN+rVV10 converged them, and any other method is a single point on those. Too few measurements were found to check this sort of step. Against the barrier to H₂'s desorption from Cu(111), derived from experiments, r²SCAN+rVV10 was 0.10 eV too high (11% of its size). On the same structures the error was 0.01 eV (1%) in rev-vdW-DF2, 0.01 eV (1%) in RPBE. RPBE has no dispersion term, so can put a state that dispersion binds, as it does a large adsorbed molecule, far too high. The methods' agreement is therefore also counted without it."], "members": [{"member": "Br", "note": "Its own record lists a doubt.", "r²SCAN+rVV10": 1.81, "rev-vdW-DF2": 1.43, "RPBE": 0.68}, {"member": "Cl", "note": "Its own record lists a doubt.", "r²SCAN+rVV10": 1.29, "rev-vdW-DF2": 0.93, "RPBE": 0.43}, {"member": "Cp", "note": "Its own record lists a doubt.", "r²SCAN+rVV10": 2.82, "rev-vdW-DF2": 2.28, "RPBE": 0.8}, {"member": "Et", "note": "Its own record lists a doubt.", "r²SCAN+rVV10": 0.86, "rev-vdW-DF2": 0.79, "RPBE": 0.77}, {"member": "F", "note": "Its own record lists a doubt.", "r²SCAN+rVV10": 0.36, "rev-vdW-DF2": 0.25, "RPBE": 0.28}, {"member": "Me", "note": "Its own record lists a doubt.", "r²SCAN+rVV10": 0.85, "rev-vdW-DF2": 0.78, "RPBE": 0.78}, {"member": "NMe₂", "note": "Its own record lists a doubt.", "r²SCAN+rVV10": 1.7, "rev-vdW-DF2": 1.44, "RPBE": 0.43}, {"member": "OMe", "note": "Its own record lists a doubt.", "r²SCAN+rVV10": 0.7, "rev-vdW-DF2": 0.53, "RPBE": 0.23}], "agreement": {"margin": 0.03, "all methods but RPBE": {"on_each_member's_sign": {"agree": 8, "disagree": 0}, "on_each_pair's_order": {"agree": 26, "disagree": 0, "too_close_to_tell": 2}}, "all methods": {"on_each_member's_sign": {"agree": 8, "disagree": 0}, "on_each_pair's_order": {"agree": 16, "disagree": 7, "too_close_to_tell": 5}}, "rev-vdW-DF2 against r²SCAN+rVV10": {"on_each_member's_sign": {"agree": 8, "disagree": 0}, "on_each_pair's_order": {"agree": 26, "disagree": 0, "too_close_to_tell": 2}, "mean_difference": -0.245, "mean_absolute_difference_as_percent_of_the_mean_size": 18.9, "mean_absolute_difference_in_changes_between_members_as_percent_of_their_mean_size": 22.1}, "RPBE against r²SCAN+rVV10": {"on_each_member's_sign": {"agree": 8, "disagree": 0}, "on_each_pair's_order": {"agree": 17, "disagree": 7, "too_close_to_tell": 4}, "mean_difference": -0.749, "mean_absolute_difference_as_percent_of_the_mean_size": 57.7, "mean_absolute_difference_in_changes_between_members_as_percent_of_their_mean_size": 89.7}}}, {"quantity": "the reaction energy, in eV", "methods_and_checks": ["Plane-wave PAW DFT on slabs in the DFT code, with no zero-point terms. A learned potential proposed the structures, r²SCAN+rVV10 converged them, and any other method is a single point on those. Too few measurements were found to check this sort of step. Against the barrier to H₂'s desorption from Cu(111), derived from experiments, r²SCAN+rVV10 was 0.10 eV too high (11% of its size). On the same structures the error was 0.01 eV (1%) in rev-vdW-DF2, 0.01 eV (1%) in RPBE. RPBE has no dispersion term, so can put a state that dispersion binds, as it does a large adsorbed molecule, far too high. The methods' agreement is therefore also counted without it."], "members": [{"member": "Br", "note": "Its own record lists a doubt.", "r²SCAN+rVV10": 1.81, "rev-vdW-DF2": 1.43, "RPBE": 0.68}, {"member": "Cl", "note": "Its own record lists a doubt.", "r²SCAN+rVV10": 1.26, "rev-vdW-DF2": 0.9, "RPBE": 0.15}, {"member": "Cp", "note": "Its own record lists a doubt.", "r²SCAN+rVV10": 2.82, "rev-vdW-DF2": 2.28, "RPBE": 0.66}, {"member": "Et", "note": "Its own record lists a doubt.", "r²SCAN+rVV10": 0.69, "rev-vdW-DF2": 0.43, "RPBE": -0.37}, {"member": "F", "note": "Its own record lists a doubt.", "r²SCAN+rVV10": -0.14, "rev-vdW-DF2": -0.38, "RPBE": -0.75}, {"member": "Me", "note": "Its own record lists a doubt.", "r²SCAN+rVV10": 0.44, "rev-vdW-DF2": 0.23, "RPBE": -0.34}, {"member": "NMe₂", "note": "Its own record lists a doubt.", "r²SCAN+rVV10": 1.05, "rev-vdW-DF2": 0.73, "RPBE": -0.49}, {"member": "OMe", "note": "Its own record lists a doubt.", "r²SCAN+rVV10": 0.18, "rev-vdW-DF2": -0.05, "RPBE": -0.79}], "agreement": {"margin": 0.03, "all methods but RPBE": {"on_each_member's_sign": {"agree": 7, "disagree": 1}, "on_each_pair's_order": {"agree": 28, "disagree": 0}}, "all methods": {"on_each_member's_sign": {"agree": 4, "disagree": 4}, "on_each_pair's_order": {"agree": 23, "disagree": 3, "too_close_to_tell": 2}}, "rev-vdW-DF2 against r²SCAN+rVV10": {"on_each_member's_sign": {"agree": 7, "disagree": 1}, "on_each_pair's_order": {"agree": 28, "disagree": 0}, "mean_difference": -0.318, "mean_absolute_difference_as_percent_of_the_mean_size": 30.3, "mean_absolute_difference_in_changes_between_members_as_percent_of_their_mean_size": 11.0}, "RPBE against r²SCAN+rVV10": {"on_each_member's_sign": {"agree": 4, "disagree": 4}, "on_each_pair's_order": {"agree": 23, "disagree": 3, "too_close_to_tell": 2}, "mean_difference": -1.17, "mean_absolute_difference_as_percent_of_the_mean_size": 111.6, "mean_absolute_difference_in_changes_between_members_as_percent_of_their_mean_size": 47.9}}}]}